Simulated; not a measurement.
{"formula": "RbLaW2O8", "space_group": "C2/m", "property": "orbital make-up of the electronic states", "method": {"name": "r²SCAN, with Löwdin's projections of the states", "program": "our DFT code", "known_error": "In our tests on 61 crystals, our DFT code and VASP agreed within 0.05 eV on a centre and 1 point on a share nine times in ten, but another choice of orbitals often changes a share by 10 to 60% of itself, and typically moves a centre by 0.1 eV, or by 0.3 for an early metal's d and 0.7 for a metal's p."}, "notes": ["Our DFT code projects the states on free atoms' orbitals, made orthogonal by Löwdin's method, and our own script averages over energy, so counts and shares are approximate.", "A shell's centre is the mean energy of the middle 80% of its filled states, over all its element's atoms, and its marks are the means around their 10% and 90% points. Its count includes its share of the bonds, so a formally empty shell has one too.", "What a shell has below the lowest energy that is counted, as in the 2s bands of N, O and F, is left out, so its count can be short.", "Energies are from the valence-band top, and states are counted down to −12 eV, or −17 for Rb 4p. A shell may have gaps between its marks, so its centre is a mean and needn't be a level. Weight in a distant band can pull a mark far out, and the centre too.", "The shares of the highest filled and the lowest empty state are means over any states that are degenerate with them. Those within 0.3 eV can differ, since a flatter band nearby can outweigh that state.", "The rest of the states lies in shells that aren't named, such as most elements' outer s, or in no orbital, as between the atoms. Most metals' empty p shells aren't projected on, so their neighbours' counts and shares take in part of that weight.", "The d shell of La is wide enough to take in part of the neighbours' states, so its weight in the filled states can be too high.", "The f shell of La is empty in the free atom, so its count is mixed in from other states, and its weight in the filled states depends much on the projection.", "r²SCAN puts the empty f levels of La too low, so their share of the lowest empty states can be too high.", "These states are calculated without spin–orbit coupling, which would split Rb 4p and W 5d.", "The remaining notes are on the crystal's structure and ground state.", "In a wide-gap oxide of Ti, V, Nb, Ta, Mo or W, the gap in r²SCAN is typically 0 to 15% below the measured edge of absorption, by our tests."], "structure": {"cell": {"a": 10.39, "b": 10.941, "c": 7.682, "beta": 126.03}, "sites": [["Rb", "4i", 0.1853, 0, 0.5322], ["La", "4g", 0, 0.1973, 0], ["W", "4h", 0, 0.3369, 0.5], ["W", "4i", 0.3024, 0, 0.0672], ["O", "4i", 0.0836, 0, 0.9084], ["O", "4i", 0.4859, 0, 0.6547], ["O", "8j", 0.0438, 0.2389, 0.3571], ["O", "8j", 0.1667, 0.3745, 0.0519], ["O", "8j", 0.2154, 0.3743, 0.7307]], "relaxed_in": "r²SCAN", "starting_structure": "a measured one from the Crystallography Open Database"}, "values": {"filled_shells": {"Rb 4p": {"electrons_per_atom": 6.0, "centre_eV": -8.3, "lower_mark_eV": -8.6, "upper_mark_eV": -7.7}, "La 5d": {"electrons_per_atom": 1.0, "centre_eV": -2.8, "lower_mark_eV": -4.7, "upper_mark_eV": -0.8}, "La 4f": {"electrons_per_atom": 0.2, "centre_eV": -1.76, "lower_mark_eV": -3.8, "upper_mark_eV": -0.4}, "W 5d": {"electrons_per_atom": 3.1, "centre_eV": -3.77, "lower_mark_eV": -5.0, "upper_mark_eV": -2.4}, "O 2p": {"electrons_per_atom": 4.8, "centre_eV": -2.02, "lower_mark_eV": -4.4, "upper_mark_eV": -0.4}}, "shares_within_0.3_eV_of_the_valence_band_top_percent": {"O 2p": 96, "La 5d": 1, "W 5d": 1, "La 4f": 1, "the rest": 2}, "shares_within_0.3_eV_of_the_conduction_band_bottom_percent": {"W 5d": 59, "O 2p": 26, "La 5d": 6, "La 4f": 4, "the rest": 4}, "shares_of_the_highest_filled_state_percent": {"O 2p": 97, "La 4f": 1, "W 5d": 1, "the rest": 2}, "shares_of_the_lowest_empty_state_percent": {"W 5d": 61, "O 2p": 24, "La 4f": 5, "La 5d": 5, "the rest": 5}}, "ground_state": {"method": "r²SCAN", "program": "our DFT code", "energy_above_hull_meV_per_atom": 0, "magnetic_order": "none"}, "notes_on_the_results": {"notes": ["The highest energy at which Rb 4p holds most of the states is −8.07 eV, and the next band begins 2.90 eV above that."]}, "run_times": {"this_property": ["Our DFT code, r²SCAN single point with density of states (24 atoms, 4×4×4 k-mesh, 9×9×9 k-mesh for the density of states): 61 s on 16 vCPUs (AMD EPYC)."]}}